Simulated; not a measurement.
{"formula": "Sc2Ni2In", "space_group": "P4/mbm", "property": "surface energy and work function", "of": {"face": "(2 0 1)", "termination": "Ni, with Sc at 0.21 Å beneath it as cut"}, "method": {"name": "r²SCAN on a slab", "program": "dft", "known_error": "In our r²SCAN tests, work functions were 0.2 eV too low on average and up to 0.7 (37 faces of 16 crystals), and five elements' mean surface energies within 21% of measurement; compounds' are untested."}, "notes": ["The slab has no spin, so any moment that Ni would take up at the face is left out.", "The surface stress is rough: in our test on one face of a metal, it went from 0.8 to 1.9 N/m with the mesh and the thickness.", "The slab is bare and stoichiometric. A learned potential (PET-OMat) chose its cut and starting positions, from which r²SCAN relaxed it. A reconstruction may have been missed, and no other thickness was tried.", "The remaining notes are on the crystal's structure and ground state.", "A real form can lie above another if it is made at high pressure or temperature. DFT can also misrank two forms, as r²SCAN puts rutile above anatase, and hcp Co above bcc."], "caution": "The crystal's structure or ground state is in some doubt; see the notes after the results.", "values": {"surface_energy_J_per_m2": 1.37, "work_function_eV": 3.8, "tensile_surface_stress_averaged_over_directions_N_per_m": 1.1, "outer_atoms_move_out_from_slab_middle_A": {"Ni": -0.3}}, "structure": {"cell": {"a": 7.143, "c": 3.31}, "sites": [["Sc", "4g", 0.1706, 0.6706, 0], ["Ni", "4h", 0.3773, 0.8773, 0.5], ["In", "2b", 0, 0, 0.5]], "relaxed_in": "r²SCAN", "starting_structure": "a calculated one from the Materials Project", "slab": {"atoms": 50, "thickness_A": 12.1, "surface_cell": {"a": 7.14, "b": 9.74, "gamma": 90.0}}}, "ground_state": {"method": "r²SCAN", "program": "dft", "energy_above_hull_meV_per_atom": 14, "magnetic_order": "none"}, "notes_on_the_results": {"notes": ["The cut breaks 17.2 Sc–Ni (2.66 to 2.69 Å), 11.5 Sc–In (3.12 Å), 5.7 Ni–In (2.83 Å), 5.7 Sc–Sc (3.31 Å) and 2.9 In–In (3.31 Å) bonds per nm², for the two new faces together.", "The remaining notes are on the crystal's structure and ground state.", "Another structure of this formula, one built by analogy with a form of Lu₂Ni₂In, in space group Cmmm, lies 9 meV per atom below the crystal."]}, "run_times": {"this_property": ["The learned potential PET-OMat, first guess at the structure, which DFT may not use (10 atoms): 7 s on 4 vCPUs (Intel Xeon).", "The learned potential PET-OMat, screening and relaxations of candidate slabs, 3 runs (at most 112 atoms): from 38 s (1 face) to 2.4 min (10 faces) on 16 vCPUs, summing to 3.8 min.", "r²SCAN relaxation in a fixed cell, 4 runs (cell with vacuum): from 46 s (20 atoms, 66 k-points, 4 steps) to 78 s (30 atoms, 44 k-points, 5 steps) on 16 vCPUs (AMD EPYC), summing to 4.1 min.", "r²SCAN single point, 7 runs: from 22 s (10 atoms, 1,360 k-points) to 97 s (50 atoms, 48 k-points, cell with vacuum) on 16 vCPUs (AMD EPYC), summing to 6.7 min.", "Together these used 3.9 vCPU-hours.", "These runs were for 4 cuts of its faces together."]}}